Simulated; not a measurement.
{"property": "energy of a planar fault in a random alloy", "host": "Ir", "host_structure": "fcc", "alloy": "Ir(1−x)Pt(x) at x = 0.5", "fault": "intrinsic stacking fault on (1 1 1)", "series": ["The intrinsic stacking fault on (1 1 1) in fcc Ir(1−x)Pt(x)"], "definition": "The energy is the excess over the same cell before it slips, for each unit of area. It's the mean over six planes, each slipped in turn, with no atoms changing places, and so with no segregation. The alloy is taken as random, in the host's structure, and needn't be stable so.", "method": "r²SCAN, with plane waves and PAW, in a leaning periodic cell of 72 atoms with no vacuum, and one fault in its 13 Å. The cell is a special quasirandom one of our own making, with as many guests in each plane, annealed so that their pairs, and the changes in those on slipping, are near a random alloy's. Its volume and atoms were relaxed. After each slip the atoms and the cell's height relaxed again. The plane waves faded out smoothly about a cutoff of 570 eV, with Gaussian smearing of 0.2 eV, and energies are taken to zero width. It was relaxed on 3×3×2 k-points, and its energy is on 6×6×4. The DFT code's search for lower electronic states ran on each final structure, on the coarser mesh, and included magnetic ones. PBEsol and RPBE repeated every slip as single points on r²SCAN's structures, at 330 and 330 eV. The structures were scaled by 0.996 for PBEsol and 1.011 for RPBE, which brings the pure host to that functional's own volume. There is no spin–orbit coupling, and no vibration or temperature. r²SCAN took 3 such cells, from different seeds, and the energy is their mean. The other methods took the first alone, and add r²SCAN's change from that to the mean. The details below are the first's.", "known_errors": "The changes from the pure host missed their check against six measured alloys, of Cu, Ag, Ni and Ge. All fell, as measured, but five fell too far, and the median error was 91% (19 mJ/m²). In Cu that can take the energy below zero, where the measured ones stay positive. The one semiconductor was GeSi, whose measured change is within its own error. Real alloys needn't be random. Denser k-meshes moved three metallic alloys' energies by about 2 mJ/m² or less, which is up to a third of a small one. Six pure metals in this short cell were within 3 mJ/m² of their own records, which is 16% for Ag. Dilute cells from different seeds can be alike, and then understate the error. ", "fault_energy_mJ_per_m2": {"r2SCAN": 381, "PBEsol": 350, "RPBE": 309}, "agreement": "The methods agree on the sign. They span 72, or 21% of their mean size.", "by_cell_r2SCAN_mJ_per_m2": [381, 386, 376], "by_slip_mJ_per_m2": {"r2SCAN": [366, 386, 370, 389, 397, 378], "PBEsol": [337, 355, 339, 354, 365, 347], "RPBE": [296, 315, 299, 314, 324, 306]}, "standard_deviation_of_single_slips_r2SCAN_mJ_per_m2": 11.8, "at_the_fault_r2SCAN": {"on_the_coarser_mesh_mJ_per_m2": 420, "expansion_along_the_normal_ang": 0.05, "bonds_across_a_plane": {"Ir–Ir": {"count": 9.0, "mean_ang": 2.764}, "Ir–Pt": {"count": 18.0, "mean_ang": 2.79}, "Pt–Pt": {"count": 9.0, "mean_ang": 2.802}}}, "before_the_slip_r2SCAN": {"a_ang": 3.891, "a_over_the_host's": 1.012, "bonds_in_the_cell": {"Ir–Ir": {"count": 107.0, "mean_ang": 2.726}, "Ir–Pt": {"count": 218.0, "mean_ang": 2.756}, "Pt–Pt": {"count": 107.0, "mean_ang": 2.771}}, "mean_bader_charges_e": {"Pt": -0.09, "Ir": 0.09}, "cell_ang": [[8.255, -4.766, 0.0], [0.0, 9.532, 0.0], [0.0, 0.0, 13.48]], "atoms_ang": ["Pt 1.377 0.810 1.124", "Pt 2.738 3.204 1.150", "Ir 4.113 0.744 1.140", "Pt 5.491 3.188 1.128", "Pt 6.854 0.762 1.119", "Pt 0.040 7.917 1.102", "Ir 1.411 5.544 1.099", "Ir 2.782 -1.613 1.122", "Ir 4.128 5.588 1.101", "Ir 5.488 -1.576 1.137", "Pt 6.877 -3.947 1.111", "Ir -0.034 3.199 1.161", "Ir 2.750 1.595 3.350", "Pt 4.114 4.010 3.404", "Pt 5.477 1.562 3.376", "Pt 6.888 3.988 3.394", "Pt -0.020 6.314 3.369", "Pt 1.395 -0.764 3.389", "Pt 2.747 6.355 3.333", "Ir 4.148 -0.795 3.316", "Ir 5.524 -3.155 3.362", "Ir 6.882 -0.878 3.373", "Ir 0.006 1.630 3.387", "Ir 1.335 3.961 3.381", "Ir -0.030 0.013 5.640", "Pt 1.375 2.381 5.598", "Pt 2.759 0.006 5.628", "Pt 4.142 2.412 5.637", "Pt 5.526 -0.010 5.615", "Ir 6.899 2.414 5.612", "Ir 0.002 4.745 5.607", "Pt 1.353 7.117 5.638", "Ir 2.718 4.754 5.637", "Pt 4.142 -2.412 5.579", "Ir 5.548 4.791 5.622", "Ir 6.908 -2.414 5.605", "Ir 1.361 0.830 7.874", "Ir 2.712 3.131 7.868", "Ir 4.088 0.799 7.894", "Pt 5.497 3.167 7.857", "Pt 6.920 0.787 7.839", "Pt 0.018 7.993 7.873", "Ir 1.404 5.514 7.844", "Pt 2.752 -1.580 7.896", "Pt 4.113 5.532 7.865", "Pt 5.525 -1.588 7.888", "Ir 6.879 -3.935 7.823", "Ir 0.010 3.180 7.835", "Ir 2.752 1.544 10.060", "Pt 4.105 3.977 10.142", "Pt 5.488 1.533 10.105", "Pt 6.863 4.003 10.109", "Pt 0.028 6.364 10.091", "Ir 1.400 -0.777 10.149", "Ir 2.750 6.401 10.132", "Ir 4.131 -0.803 10.118", "Ir 5.493 -3.154 10.114", "Ir 6.855 -0.832 10.141", "Pt -0.011 1.588 10.085", "Pt 1.388 3.985 10.078", "Ir -0.012 -0.009 12.335", "Pt 1.350 2.395 12.343", "Pt 2.755 -0.018 12.354", "Pt 4.107 2.378 12.372", "Ir 5.505 -0.031 12.360", "Pt 6.871 2.401 12.342", "Pt -0.001 4.774 12.362", "Ir 1.405 7.151 12.352", "Ir 2.764 4.813 12.377", "Pt 4.154 -2.398 12.358", "Ir 5.509 4.804 12.358", "Ir 6.869 -2.380 12.355"]}, "run_times": ["r²SCAN relaxation of the perfect crystal, in the DFT code (1 atoms): 14 s on 8 vCPUs (AMD EPYC).", "r²SCAN relaxation and single point of the perfect alloy, in the DFT code, 3 runs (72 atoms): 1,120 to 1,169 s each on 16 vCPUs (AMD EPYC).", "r²SCAN relaxation and single point of the alloy, slipped on one plane, in the DFT code, 18 runs (72 atoms): 875 to 1,393 s each on 16 vCPUs (AMD EPYC).", "PBEsol search for the perfect crystal's volume, in the DFT code (1 atoms): 5 s on 8 vCPUs (AMD EPYC).", "PBEsol single points on r²SCAN's structures, in the DFT code, 7 runs (72 atoms): 207 to 300 s each on 16 vCPUs (AMD EPYC).", "RPBE search for the perfect crystal's volume, in the DFT code (1 atoms): 4 s on 8 vCPUs (AMD EPYC).", "RPBE single points on r²SCAN's structures, in the DFT code, 7 runs (72 atoms): 215 to 271 s each on 16 vCPUs (AMD EPYC)."]}